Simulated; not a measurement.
{"formula": "Ca2PdPtH6", "space_group": "Fm-3m", "property": "band gap", "method": {"name": "HSE06, without phonons or spin–orbit coupling, but for the values that name the coupling", "program": "dft", "known_error": "In our tests HSE06 closed several narrow gaps, of up to 0.3 eV, and an optical one of 0.75 eV. A zero can also be false where the real crystal has a lower symmetry."}, "structure": {"cell": {"a": 7.421}, "sites": [["Ca", "8c", 0.25, 0.25, 0.25], ["Pd", "4a", 0, 0, 0], ["Pt", "4b", 0.5, 0.5, 0.5], ["H", "24e", 0.2548, 0, 0]], "relaxed_in": "r²SCAN", "starting_structure": "a calculated one from the Alexandria database"}, "values": {"band_gap_eV": 0.0, "band_gap_with_spin_orbit_eV": 0.0}, "ground_state": {"method": "r²SCAN", "program": "dft", "energy_above_hull_meV_per_atom": 14, "band_gap_eV": 0.0, "band_gap_with_spin_orbit_eV": 0.0, "magnetic_order": "none"}, "notes_on_the_results": {"notes": ["When HSE06 is made self-consistent with spin–orbit coupling, there is still no gap.", "The remaining notes are on the crystal's structure and ground state.", "The crystal's relaxation began in space group I4/mmm with 10 atoms in the primitive cell, and ended within 0.03 Å of the higher symmetry of space group Fm-3m."]}, "run_times": {"this_property": ["HSE06 single point with band energies (10 atoms, 5×5×5 k-mesh, bands at 4 k-points): 6 s on 16 vCPUs (AMD EPYC).", "HSE06 single point (10 atoms, 5×5×5 k-mesh): 5 s on 16 vCPUs (Intel Xeon).", "r²SCAN+SOC single point with band energies (10 atoms, 7×7×7 k-mesh, with a search for the band edges over many further k-points): 18 s on 16 vCPUs (Intel Xeon).", "HSE06+SOC single point with band energies (10 atoms, 5×5×5 k-mesh, bands at 2 k-points): 75 s on 16 vCPUs (Intel Xeon).", "Together these used 28 vCPU-minutes."]}}